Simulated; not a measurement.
{"formula": "CuPtPS2", "space_group": "Cmc2_1", "property": "Seebeck coefficient against doping and temperature", "of": {"carriers": "holes"}, "method": {"name": "Boltzmann equation at a constant relaxation time, on HSE06's bands with spin–orbit coupling, as our own script fitted them to its levels and r²SCAN's", "program": "The DFT code and BoltzTraP2 26.3.1", "known_error": "In our tests on five undoped semimetals at 300 K, it had the wrong sign in two, and missed the measured coefficients by 8 to 79 μV/K, while it gave another, Fe₂VAl, a false gap of about 1 eV. In later tests with the DFT code on ScAs and WSi₂, whose bands overlap by over 1 eV, it had the right signs, and missed their small coefficients by up to 7 μV/K. In our tests on 16 doped crystals with gaps under 1 eV in r²SCAN, it missed 66 measured coefficients by 20 μV/K in the median, and nine in ten by under 70."}, "notes": ["BoltzTraP2 interpolated the bands from 411 k-points that symmetry leaves distinct, and misses further points near the edges by about 1 meV.", "Each mass is that of one parabolic band with as many holes and the same conductivity or Seebeck coefficient. Those are of the holes alone, and count the undoped crystal's own among them.", "The values without an axis are for grains of all orientations side by side.", "While one sign of carrier conducts, the coefficient depends on how the relaxation time changes with energy, and not on its length. The second set of values has scattering in proportion to the density of states, which in doped crystals missed measurements by more, nearly always falling short, and sometimes had the wrong sign.", "The highest power factor is sought among the dopings of 10¹⁷ to 10²¹ per cm³ that give the coefficient the carriers' own sign, and leave the Fermi level within 0.5 eV of the gap.", "Doping only moves the Fermi level in the static crystal's bands, which is crude at 10²¹ per cm³. Phonon drag and polarons are left out, and whether the crystal can be so doped or so heated isn't calculated.", "The remaining notes are on the crystal's structure and ground state.", "r²SCAN puts Cu's and Ag's filled d levels too high, so such a compound's gap is typically 0.6 to 1.1 eV too narrow, and can close."], "caution": "Some of these results are doubtful; see the notes after them.", "structure": {"cell": {"a": 3.684, "b": 15.705, "c": 5.734}, "sites": [["Cu", "4a", 0, 0.0501, 0], ["Pt", "4a", 0, 0.3177, 0.017], ["P", "4a", 0, 0.2685, 0.4093], ["S", "4a", 0, 0.0846, 0.621], ["S", "4a", 0, 0.3784, 0.628]], "relaxed_in": "r²SCAN", "starting_structure": "a calculated one, made by putting other elements into a structure from the Materials Project or the Crystallography Open Database and relaxing it with the learned potential PET-OMat"}, "values": {"net_doping_per_cm3": [1e+18, 1e+19, 1e+20, 1e+21], "seebeck_coefficient_microvolt_per_K": {"300 K": [411, 219, 68, 16], "600 K": [494, 302, 127, 44], "900 K": [213, 345, 176, 77]}, "seebeck_coefficient_with_scattering_by_density_of_states_microvolt_per_K": {"300 K": [361, 176, 36, -53], "600 K": [445, 251, 78, -49], "900 K": [386, 294, 114, -32]}, "seebeck_coefficient_by_axis_microvolt_per_K": {"a": {"300 K": [412, 220, 68, 5], "600 K": [495, 302, 125, 24], "900 K": [260, 343, 169, 50]}, "b": {"300 K": [409, 217, 69, 28], "600 K": [495, 304, 131, 57], "900 K": [202, 349, 183, 87]}, "c": {"300 K": [409, 217, 67, 29], "600 K": [491, 302, 128, 76], "900 K": [102, 344, 186, 122]}}, "conductivity_over_relaxation_time_1e18_per_ohm_m_s": {"300 K": [0.06, 0.6, 5.6, 28], "600 K": [0.057, 0.57, 5.2, 27], "900 K": [0.13, 0.52, 4.7, 25]}, "conductivity_over_relaxation_time_by_axis_1e18_per_ohm_m_s": {"a": {"300 K": [0.11, 1.1, 10, 44], "600 K": [0.1, 1.0, 9.3, 42], "900 K": [0.21, 0.92, 8.2, 38]}, "b": {"300 K": [0.04, 0.4, 3.7, 23], "600 K": [0.038, 0.38, 3.5, 22], "900 K": [0.087, 0.35, 3.2, 20]}, "c": {"300 K": [0.034, 0.34, 3.0, 17], "600 K": [0.032, 0.31, 2.9, 18], "900 K": [0.08, 0.29, 2.6, 17]}}, "undoped_seebeck_coefficient_microvolt_per_K": {"600 K": 67, "900 K": 51}, "undoped_seebeck_coefficient_with_scattering_by_density_of_states_microvolt_per_K": {"600 K": 469, "900 K": 366}, "undoped_seebeck_coefficient_by_axis_microvolt_per_K": {"a": {"600 K": 187, "900 K": 116}, "b": {"600 K": 19, "900 K": 35}, "c": {"600 K": -150, "900 K": -88}}, "undoped_conductivity_over_relaxation_time_1e18_per_ohm_m_s": {"600 K": 0.0054, "900 K": 0.11}, "undoped_conductivity_over_relaxation_time_by_axis_1e18_per_ohm_m_s": {"a": {"600 K": 0.0086, "900 K": 0.18}, "b": {"600 K": 0.0038, "900 K": 0.076}, "c": {"600 K": 0.0039, "900 K": 0.075}}, "undoped_carriers_of_each_sign_per_cm3": {"600 K": 5.6e+16, "900 K": 1.3e+18}, "fermi_level_below_the_valence_band_top_eV": {"300 K": [-0.06, 0.01, 0.14, 0.49], "600 K": [-0.17, -0.05, 0.12, 0.46], "900 K": [-0.26, -0.13, 0.09, 0.42]}, "conductivity_mass_in_electron_masses": {"300 K": [0.47, 0.47, 0.5, 1.0], "600 K": [0.49, 0.5, 0.54, 1.0], "900 K": [0.55, 0.56, 0.6, 1.1]}, "seebeck_mass_in_electron_masses": {"300 K": [0.53, 0.52, 0.5, 0.53], "600 K": [0.52, 0.52, 0.52, 0.74], "900 K": [0.54, 0.54, 0.56, 0.88]}, "highest_power_factor_over_relaxation_time_1e10_W_per_m_K2_s": {"300 K": 3.4, "600 K": 8.5, "900 K": 15}, "doping_at_that_power_factor_per_cm3": {"300 K": 3e+19, "600 K": 8e+19, "900 K": 2e+20}, "seebeck_coefficient_at_that_power_factor_microvolt_per_K": {"300 K": 141, "600 K": 144, "900 K": 143}, "gap_of_these_bands_eV": 0.71}, "ground_state": {"method": "r²SCAN", "program": "dft", "energy_above_hull_meV_per_atom": 0, "magnetic_order": "none"}, "notes_on_the_results": {"notes": ["The bands are r²SCAN's, corrected by a fit to HSE06's own levels at 42 k-points. Near the edges the fit misses a point that is left out of it by about 7 meV, on average.", "The bands have a gap of 0.71 eV, against a gap of 0.13 eV in r²SCAN with spin–orbit coupling. HSE06 was made self-consistent on a thin k-mesh, which can widen a narrow gap by about 0.05 eV.", "Within 0.3 eV of their top, the valence bands have maxima at the zone-boundary point k = (0, 1, 0) (one valley). Here k is in the reciprocal axes of the conventional cell. Valleys with a barrier of under 15 meV between them count as one.", "The undoped crystal's own electrons and holes change the coefficient by 10 μV/K or more up to 10¹⁹ per cm³ at 900 K, and the second set's often at heavier doping and lower temperature too. Those values hang on the gap, and on giving electrons and holes the same relaxation time.", "The undoped values hang on the gap, and the coefficient above all on the assumption that electrons and holes have the same relaxation time. At 600 K they hold only for a perfect crystal, since a real one's defects can outnumber so few carriers. At 300 K the gap is too wide for the sums to give them."]}, "run_times": {"this_property": ["r²SCAN+SOC single point with band energies, 8 runs (10 atoms, 135 k-points): from 9 s (bands at 4 k-points) to 32 s (bands at 102 k-points) on 16 vCPUs (AMD EPYC), summing to 2.9 min.", "Gaussian-process model of a hybrid's correction to the bands, 3 runs: 1 to 2 s each on 4 vCPUs (AMD EPYC), summing to 5 s.", "HSE06+SOC single point with band energies, 2 runs (10 atoms, 36 k-points, light settings): 80 s (bands at 12 k-points) and 1.8 min (bands at 18 k-points) on 16 vCPUs (AMD EPYC).", "BoltzTraP2, band interpolation and Boltzmann transport (10 atoms, 16 bands, 411 irreducible k-points): 21 s on 4 vCPUs (AMD EPYC).", "BoltzTraP2, band interpolation and search for valleys (10 atoms, 16 bands, 411 irreducible k-points): 16 s on 4 vCPUs (AMD EPYC).", "Together these used 99 vCPU-minutes."]}}